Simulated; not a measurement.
{"property": "adsorption energy", "adsorbate": "SiH3(NiPr2)", "adsorbate_name": "(diisopropylamino)silane", "adsorbate_formula": "C6H17NSi", "surface": "bare Ta(110)", "series": ["Adsorption of the monoaminosilanes on bare Ta(110), changing the amino group", "Adsorption of SiH3(NiPr2) on the close-packed faces of bare metals, changing the metal"], "definition": "The energy of the slab with one adsorbate, less those of the relaxed clean slab and the free adsorbate, so that a negative one means binding. It has no zero-point, thermal or spin–orbit term.", "method": "Plane-wave PAW DFT, with a dipole correction and Gaussian smearing of 0.2 eV, extrapolated to none. r²SCAN+rVV10 relaxed the slabs at a cutoff of 570 eV with a shifted 3×3 mesh. rev-vdW-DF2 and vdW-DF2 each relaxed the lowest structure and its references again, with no search of its own (so a looser form may be lower in it) and with the slab scaled to its own lattice, at 510 eV (570 for vdW-DF2). The free adsorbate is in a box, at Γ with 0.01 eV of smearing, relaxed from a conformer that the learned potential OrbMol chose. The DFT code's cutoffs are the middle of a smooth edge, and its single points have its search for lower electronic states. The slab's runs have no spin.", "slab": "The slab was cut from the bulk crystal, with 4 atomic layers. The lowest 2 are held at the bulk's places. Its cell has 64 Ta, and one adsorbate on one side, which is 0.81 per nm².", "search": "The learned potential PET-MAD with D3 and another learned potential proposed poses from 240 starts and 48 further moves. DFT took a few steps in 14 trials, and went on to relax 3. The search was for the whole molecule, and didn't look for its reactions, whose products may lie much lower. Starts were put in contact, so a barrier may lie between the gas and a structure here.", "known_errors": "Against 16 measured energies of NH₃ and small organic molecules on Cu, Ag, Au and Pt, r²SCAN+rVV10 failed our check. It missed them by 0.22 eV on average (31% of their mean), always binding too strongly, and changes between like cases by 0.22 eV (42%). The other methods' errors in the energies were 11% in rev-vdW-DF2, 34% in vdW-DF2 and 55% in RPBE (4 cases). None of those adsorbates had Si. Against the RPA on its own structures, on Cu, Ru, Mo and TiN, r²SCAN+rVV10 bound molecules more strongly by 0.42 eV on average (44%, in 38 cases), and atoms and radicals by 0.45 eV (12%, in 17). rev-vdW-DF2 did so by 21% and 13%. In 70 random cases, two searches that were at least as thorough as this one differed by over 0.05 eV in five (by up to 1.2 eV, or about 50%), and in a sixth only one of them found a minimum with the molecule whole. So a lower structure is missed in a few per cent or more. In 25 cases, 1.3 to 2 times the area moved the energy by 0.02 eV on average (1%), and 0.19 at most. On ten metallic faces two more held layers moved CO's and O's energies by 0.06 eV on average (2%), and by 0.13 at most.", "adsorption_energy_eV": {"r²SCAN+rVV10": -2.97, "rev-vdW-DF2": -2.45, "vdW-DF2": -1.14}, "agreement": "The 3 functionals agree on the sign. They span 1.83 eV, or 62% of r²SCAN+rVV10's value.", "lower_product_from_another_start": {"about": "So in r²SCAN+rVV10 the whole adsorbate is at best metastable. The barrier to this wasn't calculated and may be high, and other products may lie lower.", "binding": "It is split into C6H14NSi (bonded to the surface's Ta) and 3 × H (bonded to the surface's Ta). Within the adsorbate 3 Si–H bonds opened.", "energy_from_the_same_zero_eV": {"r²SCAN+rVV10": -5.67, "rev-vdW-DF2": -4.89, "vdW-DF2": -3.64}}, "log10_of_the_desorption_rate_per_s": {"about": "Only an estimate, which takes the binding energy for the barrier. Its prefactor of 1e16 per second is assumed, and could be off by two or three powers of ten. Each 0.1 eV of error in the energy is about another, and r²SCAN+rVV10 mostly binds too strongly, so the true rate is probably higher, and may lie outside the range. A reaction may come first.", "150 °C": {"r²SCAN+rVV10": -19, "range_over_the_functionals": [-19, 2]}, "300 °C": {"r²SCAN+rVV10": -10, "range_over_the_functionals": [-10, 6]}}, "in_r²SCAN+rVV10": {"geometry": {"about": "A bond here is a distance within 0.4 Å of the sum of two covalent radii, or 0.3 Å with H.", "binding": "Its Si is bonded to 3 Ta of the surface; 3 of its H are each bonded to 1 Ta of the surface; its N is bonded to 1 Ta of the surface.", "bonds_to_the_surface": {"adsorbate Si (which had bonds to 3 H and 1 N) to surface Ta": {"ang": [2.62, 2.63, 2.79], "bond_index_ICOBI": [0.4, 0.39, 0.18]}, "adsorbate H (which had bonds to 1 Si) to surface Ta": {"ang": [1.87, 1.9], "bond_index_ICOBI": [0.32, 0.31]}, "adsorbate N (which had bonds to 2 C and 1 Si) to surface Ta": {"ang": [2.35], "bond_index_ICOBI": [0.4]}, "adsorbate H (which had bonds to 1 C) to surface Ta": {"ang": [2.3], "bond_index_ICOBI": [0.05]}}, "height_of_its_lowest_Si_over_the_outermost_Ta_ang": 2.09, "its_most_changed_bonds_free_and_adsorbed_ang": {"Si–H": [[1.484, 1.69], [1.485, 1.679], [1.495, 1.489]], "Si–N": [[1.715, 1.89]], "C–N": [[1.469, 1.525], [1.471, 1.522]]}, "angles_free_and_adsorbed_deg": {"at its bonded N": [[117.0, 118.6, 122.6], [108.0, 111.3, 118.9]]}, "largest_move_in_the_slab_but_for_H_ang": {"Ta": 0.26}, "shortest_distance_to_its_periodic_images_ang": 5.91}, "parts_of_the_energy_eV": {"straining_the_slab": 0.34, "straining_the_adsorbate": 2.57, "between_its_periodic_images_without_the_slab": -0.01, "joining_the_two_in_those_shapes": -5.87}, "rVV10's_term_within_the_whole_eV": -0.8, "bader_charges_e": {"net_on_the_adsorbate's_atoms": -1.06, "at_its_closest_bonds_before_and_after": {"adsorbate H (which had bonds to 1 Si)": [-0.7, -0.65], "adsorbate N (which had bonds to 2 C and 1 Si)": [-1.54, -1.4], "adsorbate Si (which had bonds to 3 H and 1 N)": [2.9, 1.77], "adsorbate H (which had bonds to 1 C)": [-0.01, -0.07]}}, "dipole_of_the_free_adsorbate_debye": 1.41, "work_function_clean_and_covered_eV": [4.98, 3.76], "d_band_centre_of_the_clean_site_from_the_fermi_level_eV": {"Ta": 1.24}, "structure": {"about": "In Å, from the slab's nearest atom, with z along the outward normal.", "cell_ang": [[11.41, 0.0, 0.0], [-3.803, 10.757, 0.0], [0.0, 0.0, 28.0]], "adsorbate": ["Si 1.22 1.10 2.04", "H 0.56 1.46 3.32", "H 0.30 -0.30 1.82", "H 2.04 2.56 1.92", "C 5.17 0.32 3.32", "C 3.84 1.02 3.10", "C 3.39 1.73 4.37", "N 2.76 0.11 2.51", "C 2.62 -1.10 3.41", "C 1.20 -1.54 3.77", "C 3.39 -2.31 2.91", "H 5.16 -0.39 4.14", "H 5.50 -0.23 2.42", "H 5.93 1.07 3.53", "H 4.00 1.79 2.34", "H 3.15 1.04 5.18", "H 2.53 2.38 4.19", "H 4.21 2.36 4.72", "H 3.08 -0.80 4.36", "H 0.69 -2.03 2.94", "H 0.58 -0.72 4.12", "H 1.28 -2.27 4.58", "H 4.41 -2.08 2.59", "H 3.45 -3.09 3.67", "H 2.82 -2.79 2.08"], "nearest_atoms_of_the_slab": ["Ta 0.00 0.00 0.00", "Ta 1.87 2.66 0.03", "Ta 3.83 -2.78 0.01", "Ta 2.92 -0.07 0.17", "Ta 5.75 -0.05 -0.10", "Ta 4.76 2.68 -0.10", "Ta 0.92 -2.75 -0.08", "Ta -0.99 2.67 -0.08", "Ta 1.89 -5.38 -0.08", "Ta 6.69 -2.75 -0.08", "Ta 0.96 5.35 -0.08", "Ta -2.84 -0.04 -0.08", "Ta -1.90 -2.72 -0.08", "Ta 3.79 5.34 -0.07"]}}, "as_the_other_functionals_relaxed_it": {"rev-vdW-DF2": {"lattice_longer_by_percent": 0.2, "binding": "Its Si is bonded to 3 Ta of the surface; 2 of its H are each bonded to 1 Ta of the surface; its N is bonded to 1 Ta of the surface.", "bond_from_its_Si_to_Ta_ang": 2.63}, "vdW-DF2": {"lattice_longer_by_percent": 2.7, "binding": "Its Si is bonded to 3 Ta of the surface; 2 of its H are each bonded to 1 Ta of the surface; its N is bonded to 1 Ta of the surface.", "bond_from_its_Si_to_Ta_ang": 2.7}}, "orbital_levels_from_the_vacuum_eV": {"about": "An empty level within 1.2 eV of the vacuum is left out.", "r²SCAN+rVV10": {"free_adsorbate": {"highest_filled": -5.15}}}, "runs_below": "They are those on the slab with its adsorbate, and any that ran out of memory. The references' had like inputs, and are left out with their warnings. The first steps were stopped after six on purpose, which the DFT code can call a failure.", "run_times": ["relaxations with a learned potential, and not DFT (89 atoms): 32 s on one shared H100.", "search for poses with the learned potential PET-MAD-S 1.6.0 and D3 (89 atoms): 802 s on 16 vCPUs (AMD EPYC).", "run in the DFT code that needed more memory, 14 runs: 179 to 841 s each on 8 vCPUs (AMD EPYC, Intel Xeon).", "r²SCAN+rVV10 first steps from several poses in the DFT code, 4 runs (89 atoms): 1,544 to 5,070 s each on 16 vCPUs (AMD EPYC, Intel Xeon).", "r²SCAN+rVV10 relaxation, 2 runs (89 atoms): 1,384 to 2,103 s each on 16 vCPUs (AMD EPYC).", "r²SCAN+rVV10 single point, 2 runs (89 atoms): 446 to 710 s each on 16 vCPUs (AMD EPYC, Intel Xeon).", "rev-vdW-DF2 relaxation, 2 runs (89 atoms): 751 to 2,140 s each on 16 vCPUs (Intel Xeon).", "rev-vdW-DF2 single point, 2 runs (89 atoms): 336 to 344 s each on 16 vCPUs (Intel Xeon).", "vdW-DF2 relaxation, 2 runs (89 atoms): 1,830 to 4,315 s each on 16 vCPUs (Intel Xeon).", "vdW-DF2 single point, 2 runs (89 atoms): 161 to 196 s each on 16 vCPUs (AMD EPYC, Intel Xeon)."]}